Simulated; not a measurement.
{"formula": "AcIr3Ge2", "space_group": "P6/mmm", "property": "plasma frequency and Fermi velocity", "method": {"name": "r²SCAN", "program": "The DFT code and BoltzTraP2 26.3.1", "known_error": "In our tests on 28 metals, its plasma frequencies missed the measured ones by 13% in the median and were mostly too high, most of all in the magnets Fe and FeSn, at 1.7 and 2.6 times the measured."}, "notes": ["BoltzTraP2 interpolated the bands from 390 irreducible k-points. The sums over the Fermi surface are at 300 K, without spin–orbit coupling. The plasma frequency is Drude's, unscreened. All electrons are taken to have one mean free path λ, which isn't calculated. Correlations that make electrons heavier are left out."], "structure": {"cell": {"a": 5.763, "c": 3.797}, "sites": [["Ac", "1a", 0, 0, 0], ["Ir", "3g", 0.5, 0, 0.5], ["Ge", "2c", "1/3", "2/3", 0]], "relaxed_in": "r²SCAN", "starting_structure": "a calculated one from the Alexandria database"}, "values": {"plasma_frequency_eV": 4.67, "rms_fermi_velocity_1e5_m_per_s": 8.04, "resistivity_times_mean_free_path_1e-16_ohm_m2": 19.6, "lowest_plasma_frequency_eV": 2.92, "highest_plasma_frequency_eV": 6.96, "resistivity_times_mean_free_path_along_best_axis_1e-16_ohm_m2": 9.72, "resistivity_times_mean_free_path_along_worst_axis_1e-16_ohm_m2": 39.7}, "ground_state": {"method": "r²SCAN", "program": "dft", "energy_above_hull_meV_per_atom": 0, "magnetic_order": "none"}, "notes_on_the_results": {"notes": ["The plasma frequency is 2.92 eV in the ab plane and 6.96 along c, with a root mean square of 4.67. On their own k-mesh, these sums have 0.24 states per eV and atom at the Fermi level.", "The resistivity times λ is 39.7 × 10⁻¹⁶ Ω m² in the ab plane and 9.72 along c, with a harmonic mean of 19.6."]}, "run_times": {"this_property": ["r²SCAN single point with band energies, 4 runs (6 atoms, 539 k-points): from 15 s (bands at 70 k-points) to 35 s (bands at 320 k-points) on 4 vCPUs (Intel Xeon), summing to 1.9 min.", "r²SCAN single point with band energies (6 atoms, 539 k-points, bands at 390 k-points): 17 s on 16 vCPUs (Intel Xeon).", "BoltzTraP2, band interpolation and Boltzmann transport, 3 runs (6 atoms, 4 bands): from 8 s (171 irreducible k-points) to 9 s (70 irreducible k-points) on 4 vCPUs (Intel Xeon), summing to 25 s.", "Together these used 14 vCPU-minutes."]}}